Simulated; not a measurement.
{"formula": "Ti2FeCoPt2Al2", "space_group": "P-4m2", "property": "plasma frequency and Fermi velocity", "method": {"name": "r²SCAN", "program": "The DFT code and BoltzTraP2 26.3.1", "known_error": "In our tests on 28 metals, its plasma frequencies missed the measured ones by 13% in the median and were mostly too high, most of all in the magnets Fe and FeSn, at 1.7 and 2.6 times the measured."}, "notes": ["BoltzTraP2 interpolated the bands from 180 irreducible k-points. The sums over the Fermi surface are at 300 K, without spin–orbit coupling. The plasma frequency is Drude's, unscreened. All electrons are taken to have one mean free path λ, which isn't calculated. Correlations that make electrons heavier are left out.", "These are the figures of the magnetic order that is given, and can change much with that order.", "The remaining notes are on the crystal's structure and ground state.", "r²SCAN can give a metal moments that are too large, or that the real one lacks, and can choose the wrong order."], "values": {"plasma_frequency_eV": 3.05, "rms_fermi_velocity_1e5_m_per_s": 3.68, "resistivity_times_mean_free_path_1e-16_ohm_m2": 20.3, "lowest_plasma_frequency_eV": 3.03, "highest_plasma_frequency_eV": 3.1, "resistivity_times_mean_free_path_along_best_axis_1e-16_ohm_m2": 19.0, "resistivity_times_mean_free_path_along_worst_axis_1e-16_ohm_m2": 21.1, "spin_polarisation_of_current_percent": -1}, "structure": {"cell": {"a": 4.286, "c": 6.075}, "sites": [["Ti", "2g", 0, 0.5, 0.2469], ["Fe", "1a", 0, 0, 0], ["Co", "1c", 0.5, 0.5, 0.5], ["Pt", "1b", 0.5, 0.5, 0], ["Pt", "1d", 0, 0, 0.5], ["Al", "2g", 0, 0.5, 0.7499]], "relaxed_in": "r²SCAN", "starting_structure": "a calculated one from the Open Quantum Materials Database"}, "ground_state": {"method": "r²SCAN", "program": "dft", "energy_above_hull_meV_per_atom": 0, "magnetic_order": "ferrimagnetic"}, "notes_on_the_results": {"notes": ["The plasma frequency is 3.03 eV in the ab plane and 3.10 along c, with a root mean square of 3.05.", "The resistivity times λ is 21.1 × 10⁻¹⁶ Ω m² in the ab plane and 19.0 along c, with a harmonic mean of 20.3.", "The mean plasma frequency is 2.14 eV for the majority spin and 2.17 eV for the minority spin, which add in squares. In these sums the two spins have 0.21 and 0.15 states per eV and atom, with root-mean-square velocities of 3.38 and 4.06 × 10⁵ m/s. With one relaxation time, the current's spin polarisation is 1%, in favour of the minority spin."]}, "run_times": {"this_property": ["r²SCAN single point with band energies, 3 runs (8 atoms, 768 k-points, spin-polarised): from 12 s (bands at 75 k-points) to 31 s (bands at 320 k-points) on 16 vCPUs (AMD EPYC), summing to 61 s.", "BoltzTraP2, band interpolation and Boltzmann transport, 2 runs (8 atoms, 11 bands): 4 s (75 irreducible k-points) and 4 s (180 irreducible k-points) on 4 vCPUs (AMD EPYC).", "Together these used 17 vCPU-minutes."]}}